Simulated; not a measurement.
{"formula": "Y8GeAs3Te3", "space_group": "R-3m", "property": "relaxed structure and formation energy", "method": {"name": "r²SCAN+rVV10", "program": "dft"}, "notes": ["A learned potential took the relaxation's first steps, and DFT finished it. No distortion of lower symmetry was looked for, except any that an order of spins or orbitals brings, so the crystal may be unstable against one.", "The values with spin–orbit coupling rest on a further run, with no atom moved. All the others leave it out.", "The hull is built from a list of measured and predicted phases of these elements, in the same method. Most of those were relaxed by a learned potential and then loosely by DFT, which in a few left the potential's cell as it was.", "In our tests the cohesive energies of 22 transition metals missed by 0.4 eV per atom on average, and a compound carries its elements' errors in proportion.", "The states at the Fermi level are averaged over about 0.1 eV.", "A label such as Y1 counts that element's sites, in the structure's order.", "Our list of phases has no other structure of this formula, so none was compared."], "structure": {"cell": {"a": 8.328, "c": 20.901}, "sites": [["Y", "6c", 0, 0, 0.2607], ["Y", "18h", 0.1663, 0.8337, 0.5922], ["Ge", "3a", 0, 0, 0], ["As", "9e", 0.5, 0, 0], ["Te", "9d", 0.5, 0, 0.5]], "relaxed_in": "r²SCAN+rVV10", "before_relaxation": {"source": "a calculated one from the Alexandria database", "space_group": "R-3m", "cell": {"a": 8.376, "c": 21.029}, "sites": [["Y", "6c", 0, 0, 0.2608], ["Y", "18h", 0.1662, 0.8338, 0.5923], ["Ge", "3a", 0, 0, 0], ["As", "9e", 0.5, 0, 0], ["Te", "9d", 0.5, 0, 0.5]]}}, "values": {"formation_energy_eV_per_atom": -1.529, "energy_above_hull_meV_per_atom": 69, "cohesive_energy_eV_per_atom": 5.23, "band_gap_eV": 0.0, "states_at_fermi_level_per_eV_per_atom": 0.41, "unenhanced_sommerfeld_coefficient_mJ_per_K2_per_mol_of_atoms": 0.96, "density_g_per_cm3": 5.52, "volume_Å3_per_atom": 27.9, "magnetic_order": "none", "formation_energy_with_spin_orbit_eV_per_atom": -1.526, "band_gap_with_spin_orbit_eV": 0.0, "states_at_fermi_level_with_spin_orbit_per_eV_per_atom": 0.41, "dimensions_of_bonding": 3, "is_polar": false, "nearest_neighbours_Å": {"Y–As": 2.84, "Y–Ge": 2.87, "Y–Te": 3.08}, "neighbours": {"Y1": "3 As at 2.84 Å and 3 Te at 3.11 Å [YAs₃Te₃ octahedron, angles 84 to 94°]", "Y2": "2 As at 2.86 Å, 1 Ge at 2.87 Å and 2 Te at 3.08 Å [YAs₂Te₂, flat, with angles of 85, 91, 93 and 174°]", "Ge": "6 Y at 2.87 Å [octahedron, angles 87 to 93°]", "As": "6 Y (2 at 2.84 and 4 at 2.86 Å)", "Te": "6 Y (4 at 3.08 and 2 at 3.11 Å)"}, "shortest_distances_of_other_pairs_Å": {"Y–Y": 3.9}, "lowest_mixture_of_other_formulas": [{"formula": "Y2AsTe", "space_group": "P6_3/mmc", "share_of_atoms": 0.8, "formation_energy_eV_per_atom": -1.787, "structure_is_by_analogy": true}, {"formula": "Y5Ge3", "space_group": "P6_3/mcm", "share_of_atoms": 0.178, "formation_energy_eV_per_atom": -0.948, "structure_is_from": "the Materials Project"}, {"formula": "Y", "share_of_atoms": 0.022}], "energy_above_that_mixture_meV_per_atom": 69}, "notes_on_the_results": {"notes": ["Through its 3 As and 3 Te, Y1 shares edges with 12 Y, and corners with 6 Y (Y–As/Te–Y 180°). Through its 2 As and 2 Te, Y2 shares edges with 4 Y, and corners with 12 Y (Y–As/Te–Y 85 to 180°). That count leaves out Ge.", "The formation energy is relative to hcp Y (ferromagnetic in r²SCAN+rVV10, unlike the real metal; the moments lower that metal by about 40 meV per Y atom), diamond Ge, grey As and trigonal Te.", "No lower state came from starting with parallel spins."], "on_the_method": {"known_error": "On compounds with a large volume per atom in our tests, it missed measured formation enthalpies by 0.06 eV per atom and volumes by 1.7% on average. Its competing phases and elements may have used any of our builds. Put on one zero, their energies agreed within 0.13 meV per atom in nine of ten, but about one magnetic run in fifty ended in another state."}}, "run_times": {"relaxation_and_ground_state": ["The learned potential PET-MAD, first guess at the structure, which DFT may not use (15 atoms): 12 s on 4 vCPUs (Intel Xeon).", "r²SCAN+rVV10 single point, 2 runs (15 atoms): 19 s (108 k-points, light settings) and 54 s (3×3×3 k-mesh, spin-polarised) on 4 vCPUs (Intel Xeon).", "r²SCAN+rVV10 single point, 3 runs (15 atoms): from 5 s (108 k-points, spin-polarised, light settings) to 10 s (6×6×6 k-mesh) on 16 vCPUs (AMD EPYC), summing to 22 s.", "r²SCAN+rVV10 relaxation (15 atoms, 98 k-points, 5 steps): 7 s on 16 vCPUs (AMD EPYC).", "r²SCAN+rVV10 single point with band energies (15 atoms, 5×5×5 k-mesh, bands at 65 k-points): 14 s on 16 vCPUs (AMD EPYC).", "r²SCAN+rVV10 single point with density of states (15 atoms, 4×4×4 k-mesh, 8×8×8 k-mesh for the density of states): 11 s on 16 vCPUs (AMD EPYC).", "r²SCAN+rVV10+SOC single point with density of states (15 atoms, 4×4×4 k-mesh, 8×8×8 k-mesh for the density of states): 24 s on 16 vCPUs (AMD EPYC).", "Together these used 26 vCPU-minutes."]}}